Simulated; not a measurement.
{"formula": "Ba3Dy4O9", "space_group": "R32", "property": "phonon spectrum", "method": {"name": "harmonic phonons by finite displacements in r²SCAN", "program": "Our DFT code for the forces and phonopy 4.13 for the interpolation, with our own scripts for the force constants and sums", "known_error": "In our tests of r²SCAN, 11 of 136 crystals with a measured structure had an imaginary mode, and in 7 crystals whose lowest mode was at 20i to 73i cm⁻¹, VASP's lay within 9 cm⁻¹ of it."}, "notes": ["The force constants are from frozen waves at 4 distinct wavevectors, on a superlattice that is at least 12 Å across.", "The LO–TO splitting is from Born charges and ε∞ found by perturbation theory in our DFT code with r²SCAN.", "The zone's boundary is listed only where a wave doubles the cell.", "The dispersion's lines are in the reciprocal axes of the conventional cell, and run from Γ up to the wave that doubles the primitive cell. A point with * is interpolated, which is least sure for the lowest branches, and can make a real mode imaginary. At ζ = 0 the longitudinal modes have their shift for that direction.", "A negative frequency is an imaginary one.", "Wavevectors q are in the reciprocal axes of the conventional cell.", "Our tests of these vibrations against measurement had no crystal with a partly filled 4f shell in the core.", "The remaining notes are on the crystal's structure and ground state.", "A measured crystal that otherwise matches it is reported with a distortion to a lower symmetry, which the calculated one lacks.", "Dy is calculated as trivalent, with its 4f electrons held in the core, so their moment and levels are left out. Its PAW file is pslibrary's, regenerated with an added f projector that was set by agreement with VASP.", "The gap in r²SCAN is usually too narrow, but the 4f levels that are left out, above all Pr's and Tb's, can really lie inside a wide gap, and make the real one narrower still."], "caution": "Some of these results are doubtful; see the notes after them.", "structure": {"cell": {"a": 6.094, "c": 25.412}, "sites": [["Ba", "3a", 0, 0, 0], ["Ba", "6c", 0, 0, 0.4171], ["Dy", "6c", 0, 0, 0.1565], ["Dy", "6c", 0, 0, 0.2819], ["O", "9d", 0.5647, 0, 0], ["O", "18f", 0.0138, 0.4445, 0.4439]], "relaxed_in": "r²SCAN", "starting_structure": "a measured one from the Crystallography Open Database"}, "values": {"has_imaginary_modes": true, "most_imaginary_frequency_cm-1": -16, "most_imaginary_at": "q = (0, 1/2, 1)", "highest_frequency_cm-1": 672, "optical_frequencies_at_gamma_cm-1": [14, 75, 75, 79, 79, 103, 106, 106, 111, 130, 133, 133, 134, 139, 139, 161, 161, 189, 189, 190, 191, 195, 202, 202, 217, 217, 239, 240, 274, 274, 319, 319, 331, 331, 386, 390, 439, 439, 488, 488, 500, 500, 546, 613, 672], "frequencies_at_zone_boundary_cm-1": {"q = (0, 1/2, 1)": [-16, 26, 46, 58, 70, 75, 77, 85, 87, 102, 104, 107, 131, 131, 138, 141, 142, 150, 156, 172, 174, 178, 187, 205, 210, 217, 238, 240, 255, 257, 265, 271, 280, 319, 322, 334, 360, 390, 399, 436, 473, 486, 491, 500, 561, 581, 617, 648], "q = (1/2, 0, 1/2)": [2, 34, 41, 66, 71, 77, 79, 83, 84, 98, 110, 117, 119, 123, 127, 141, 146, 150, 158, 170, 174, 185, 190, 203, 205, 226, 226, 234, 252, 255, 271, 278, 301, 318, 323, 331, 370, 381, 396, 450, 462, 473, 480, 510, 569, 580, 630, 639], "q = (0, 0, 3/2)": [36, 39, 39, 51, 51, 90, 97, 97, 100, 105, 105, 105, 118, 118, 126, 140, 156, 158, 158, 166, 166, 184, 184, 189, 198, 198, 215, 215, 215, 241, 282, 282, 301, 301, 340, 340, 375, 385, 439, 451, 451, 466, 466, 510, 510, 595, 644, 659]}, "dispersion_cm-1": {"(ζ, 0, 0)": {"ζ = 0": [0, 0, 0, 14, 75, 79, 79, 81, 103, 106, 111, 114, 130, 133, 134, 135, 139, 142, 161, 164, 189, 190, 191, 191, 195, 202, 205, 217, 232, 239, 240, 274, 319, 319, 331, 331, 348, 386, 390, 439, 487, 488, 498, 500, 546, 575, 613, 672], "ζ = 3/4*": [17, 43, 56, 61, 70, 81, 86, 89, 93, 96, 100, 111, 115, 121, 122, 141, 150, 159, 163, 171, 172, 181, 186, 196, 201, 215, 218, 231, 242, 259, 264, 274, 297, 305, 331, 345, 358, 391, 397, 451, 464, 467, 497, 510, 531, 588, 631, 653], "ζ = 3/2": [-16, 26, 46, 58, 70, 75, 77, 85, 87, 102, 104, 107, 131, 131, 138, 141, 142, 150, 156, 172, 174, 178, 187, 205, 210, 217, 238, 240, 255, 257, 265, 271, 280, 319, 322, 334, 360, 390, 399, 436, 473, 486, 491, 500, 561, 581, 617, 648]}, "(ζ, ζ, 0)": {"ζ = 0": [0, 0, 0, 14, 75, 79, 79, 81, 103, 106, 111, 114, 130, 133, 134, 135, 139, 142, 161, 164, 189, 190, 191, 191, 195, 202, 205, 217, 232, 239, 240, 274, 319, 319, 331, 331, 348, 386, 390, 439, 487, 488, 498, 500, 546, 575, 613, 672], "ζ = 1/3*": [-6, 53, 56, 63, 63, 71, 71, 83, 87, 100, 109, 112, 123, 124, 134, 145, 146, 155, 164, 165, 176, 179, 190, 202, 209, 226, 233, 245, 250, 264, 265, 273, 288, 310, 328, 341, 354, 386, 397, 444, 471, 478, 486, 495, 575, 577, 632, 633], "ζ = 1/2": [-16, 26, 46, 58, 70, 75, 77, 85, 87, 102, 104, 107, 131, 131, 138, 141, 142, 150, 156, 172, 174, 178, 187, 205, 210, 217, 238, 240, 255, 257, 265, 271, 280, 319, 322, 334, 360, 390, 399, 436, 473, 486, 491, 500, 561, 581, 617, 648]}, "(0, 0, ζ)": {"ζ = 0": [0, 0, 0, 43, 75, 75, 79, 79, 103, 106, 106, 112, 130, 133, 133, 138, 139, 139, 161, 161, 189, 189, 191, 191, 195, 202, 202, 217, 217, 240, 274, 274, 319, 319, 331, 331, 380, 386, 437, 439, 439, 488, 488, 500, 500, 610, 613, 672], "ζ = 3/4*": [23, 23, 38, 56, 62, 63, 89, 92, 96, 105, 106, 119, 122, 125, 130, 137, 149, 150, 162, 167, 168, 186, 190, 190, 192, 206, 209, 214, 218, 241, 276, 278, 306, 313, 336, 338, 378, 385, 438, 442, 445, 476, 478, 506, 506, 599, 630, 668], "ζ = 3/2": [36, 39, 39, 51, 51, 90, 97, 97, 100, 105, 105, 105, 118, 118, 126, 140, 156, 158, 158, 166, 166, 184, 184, 189, 198, 198, 215, 215, 215, 241, 282, 282, 301, 301, 340, 340, 375, 385, 439, 451, 451, 466, 466, 510, 510, 595, 644, 659]}}, "density_of_states": {"bin_width_cm-1": 40, "percent_of_modes": [2, 11, 13, 12, 11, 9, 8, 4, 6, 5, 1, 5, 5, 1, 3, 2, 2], "percent_imaginary": 1.0}, "mean_frequency_cm-1": null, "zero_point_energy_meV_per_atom": null, "vibrational_entropy_J_per_K_mol_atoms": null, "isochoric_heat_capacity_J_per_K_mol_atoms": null}, "ground_state": {"method": "r²SCAN", "program": "our DFT code", "energy_above_hull_meV_per_atom": 21, "magnetic_order_without_4f_moments": "none"}, "notes_on_the_results": {"notes": ["There are imaginary modes at 1 of the 4 wavevectors that were calculated. The lowest calculated mode is 16i cm⁻¹ at q = (0, 1/2, 1). It has 93% of its kinetic energy on Ba, and moves the atoms mostly along c. Ba moves furthest. So the crystal would probably distort at 0 K, unless zero-point motion prevents it. Heat can make such a structure stable, which harmonic phonons can't show.", "The optical frequencies at Γ are without the shift of the longitudinal modes, which takes none above the highest.", "The sums over the modes don't count as values, since they need every mode to be real. With every imaginary mode, which is 1.0% of all, taken as a real one of the same size, the sums over the zone give a mean frequency of 248 cm⁻¹, a zero-point energy of 46.1 meV per atom, and at 298 K an entropy of 29.3 and a heat capacity of 21.5 J/(K·mol of atoms).", "The remaining notes are on the crystal's structure and ground state.", "The crystal's relaxation began in space group R3 with 16 atoms in the primitive cell, and ended within 0.03 Å of the higher symmetry of space group R32."]}, "run_times": {"this_property": ["Our DFT code, r²SCAN single point, 78 runs: from 17 s (16 atoms, 32 k-points) to 44 s (32 atoms, 16 k-points) on 4 vCPUs (AMD EPYC), summing to 44 min.", "Our DFT code, r²SCAN DFPT permittivity and Born charges with their ground state (16 atoms, 32 k-points, 144-point k-mesh for the field's response in a reduced basis): 2.4 min on 16 vCPUs (AMD EPYC).", "phonopy, phonon spectrum and thermal properties from given force constants (16 atoms): 4 s on 4 vCPUs (AMD EPYC).", "phonopy, phonon density of states from given force constants (16 atoms): 3 s on 4 vCPUs (AMD EPYC).", "phonopy, phonon dispersion from given force constants (16 atoms): 2 s on 4 vCPUs (AMD EPYC).", "Together these used 3.6 vCPU-hours."]}}